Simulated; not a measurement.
{"formula": "Ti2CoNi", "space_group": "Amm2", "property": "magnetic ground state among collinear orders", "method": {"name": "r²SCAN", "program": "dft", "known_error": "On metals of V to Ni other than oxides and halides in our tests, it told rightly whether a magnet has a net moment or is an antiferromagnet in 82 of 96, made strong magnets' net moments 14% too large on average, and gave moments to 13 of 22 that have no magnetic order. Its competing phases and elements may have used any of our builds. Put on one zero, their energies agreed within 0.13 meV per atom in nine of ten, but about one magnetic run in fifty ended in another state."}, "notes": ["The moments are spins alone, and a site's is that within a sphere whose radius is about 0.4 of its atom's shortest bond.", "A label such as Ti1 counts that element's sites, in the structure's order.", "r²SCAN puts the magnetic metals Cr, Fe and Co too low in energy beside many of their compounds, so one that has been made can seem unstable, most of all where that element is among its competing phases.", "Plain r²SCAN's moments in the antiferromagnetic metals that we tested were about right where the measured ones are large, but 1 to 2 μB too high where those are about 2 μB or less. Plain r²SCAN also gives moments, small or large, to many metals that have no magnetic order."], "caution": "Some of these results are doubtful; see the notes after them.", "values": {"magnetic_order": "antiferromagnetic", "kind_of_order_is_decided_in_this_method": true, "net_moment_μB_per_formula_unit": 0.0, "site_moments_μB": {"Ti1": [0.06, -0.06], "Co": [0.54, -0.54]}, "list_of_orders": [{"order": "the ground state's order (spins opposed in all of the Co–Co pairs at 4.01 Å and all at 4.83 Å)", "energy_meV_per_magnetic_atom": -3.9}, {"order": "spins opposed in none of the Co–Co pairs at 4.01 Å and all at 4.83 Å", "energy_meV_per_magnetic_atom": -3.4}, {"order": "spins opposed in all of the Co–Co pairs at 4.01 Å and none at 4.83 Å", "energy_meV_per_magnetic_atom": -2.3}, {"order": "parallel spins on Co", "energy_meV_per_magnetic_atom": 0}]}, "structure": {"cell": {"a": 4.011, "b": 2.886, "c": 9.204}, "sites": [["Ti", "2a", 0, 0, 0], ["Ti", "2b", 0.5, 0, 0.2854], ["Co", "2a", 0, 0, 0.7314], ["Ni", "2b", 0.5, 0, 0.5568]], "relaxed_in": "r²SCAN", "starting_structure": "a guess, made by putting other elements into another crystal's structure, and relaxing or resizing it with learned potentials"}, "ground_state": {"method": "r²SCAN", "program": "dft", "energy_above_hull_meV_per_atom": 85}, "notes_on_the_results": {"notes": ["By their coarse meshes of k-points, the list's energies can be several meV off.", "Another structure of this formula, one from the Materials Project in space group P4/mmm, lies 46 meV per atom below the crystal.", "Spins are parallel out to 2.89 Å, and opposed in all of the Co–Co pairs at 4.01 Å and in all at 4.82 Å. The spins form alternating (102) layers, 3.0 Å apart. DFT often gives a metal weak moments that the real one lacks, so this one's may not be real.", "This is the lowest state found from ten collinear starts. The list's distances and energies, per Co, are from rougher runs with fewer k-points, on the structure relaxed from parallel spins. With the two compared states relaxed and with the full k-points, this state lies 4.0 meV per Co below the state whose large Co spins are parallel. The list leaves out the state without moments, which lies at +4.7."]}}